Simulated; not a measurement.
{"property": "how strain changes a hop's barrier", "host": "zinc-blende ZnSe", "formula": "ZnSe", "defect": "Ni on a site of Zn paired with a vacancy of Zn", "symbol": "Ni_Zn–v_Zn", "method": "Plane-wave PAW DFT, in a supercell of 256 sites with one k-point away from Γ, Gaussian smearing of 0.01 eV and no symmetry, at 0 K and without vibrations, dispersion or spin–orbit coupling. The starts are the lowest form and the highest saddle of the lowest path for long-range travel that a search with elastic bands had found in r²SCAN, without strain and with an older build. That path keeps the vacancy within 5.6 Å of the guest. r²SCAN relaxed the atoms to 0.005 eV/Å without strain, and to 0.01 at each strain of the series. The saddle, to twice those forces, came from a minimum-mode search that tested its curvature and order once but not its ends, and was mostly followed by relaxations across that mode and our own Newton steps along it. HSE06 and PBEsol each moved the atoms again, without strain. Each method has its own lattice and elastic constants, and its cutoff's middle is 570 eV in r²SCAN, 390 eV in HSE06 and 390 eV in PBEsol. Each relaxed cell was searched for lower electronic states, with an open shell's net spin held. A strained one starts from the unstrained structure and magnetic order, so another form may come lower under strain. Dipoles come from the stress less the perfect supercell's, averaged over the defect's own symmetry. Charged formation energies have Kumagai and Oba's correction, with r²SCAN's static permittivity and its slope in the strain. Their dipoles take the band edge's own slope, in place of the program's estimated offset. A barrier is a plain difference of energies.", "known_error": "This kind missed its check against measurements. The main methods missed five measured migration volumes, all small, by 93% of their mean size on average. Only one was in a host with a gap, germanium, where r²SCAN has the right sign but over twice the size. No saddle's anisotropy was checked. A migration volume can depend on the supercell's size, mostly in oxides and Ge. In r²SCAN a larger supercell changed 13 of 77 migration volumes by over 10% and 0.5 Å³, with a median of 19% among those. Ten of them were among the 32 in oxides, and two among the five in Ge.", "definitions": "Strain and stress are positive in tension. The conventional cell's a lies along x and its b in the plane of x and y, and tensors are listed as xx, yy, zz, yz, xz and xy. The elastic dipole is minus the formation energy's slope in the strain, with the atoms' chemical potentials fixed. The relaxation volume is that energy's slope in the pressure, where 1 Å³ is 6.24 meV/GPa. It's the crystal's change of volume at a fixed number of sites. An atom's listed neighbours are only its nearest, and may leave out bonds that are over about a tenth longer. So these volumes and the series leave out the new site that a vacancy's atom may take elsewhere, which its formation volume and enthalpy would include. A charged defect's values depend on where its electrons go, and have the Fermi level tied to the valence band's top unless they name the conduction band. Where a strain splits either edge, dipoles and slopes take its mean. The barrier is the saddle's energy over the lowest form's, which needn't lie beside it, and leaves out the defect's formation. The migration dipole is the saddle's less the mean over the lowest form's orientations, and a positive migration volume means that pressure raises the barrier. Under biaxial strain the crystal is a film on the named plane with a free face, and under uniaxial stress a bar along the named direction with free sides, both by linear elasticity. Slopes are for the printed orientation under each equivalent plane or direction. The series takes at each sign the one that lowers the energy most, as if the defect could turn, and does so for the form and the saddle separately, so it gives the easiest copy of this hop, which needn't be enough for long-range travel. The barrier's slopes hold only while a strain splits the lowest form's orientations by less than kT.", "notes": ["Another saddle on the path lay within 0.15 eV of this one, and could become the highest under strain.", "This charge needn't be the stable one at a given Fermi level."], "host_crystal": {"space_group": "F-43m", "a_b_c_Å": {"r²SCAN": [5.667, 5.667, 5.667], "HSE06": [5.701, 5.701, 5.701], "PBEsol": [5.634, 5.634, 5.634]}, "volume_per_atom_Å3": {"r²SCAN": 22.74, "HSE06": 23.16, "PBEsol": 22.35}, "bulk_modulus_GPa": {"r²SCAN": 65, "HSE06": 62, "PBEsol": 65}, "elastic_constants_in_r²SCAN_GPa": {"C11": 90, "C12": 53, "C44": 41}, "band_gap_eV": {"r²SCAN": 1.88, "HSE06": 2.34, "PBEsol": 1.24}, "gap_under_pressure_meV_per_GPa": {"r²SCAN": 65.7, "HSE06": 72.1, "PBEsol": 60.9}}, "lowest_form": {"charge": -2, "net_spin_μB": 2, "structure_in_r²SCAN": {"point_group_within_0.04_Å": "1", "in_words": "One Ni has 4 Se at 2.33 to 2.45 Å, and lies 0.19 Å from a site of Zn, which in the perfect crystal has 4 neighbours at a mean 2.45 Å. A site of Zn, which in the perfect crystal has 4 neighbours at a mean 2.45 Å, is empty, with 4 Se at 2.30 to 2.37 Å from its middle. The largest moments, in μB, are 1.47 on Ni and 0.13 on Se.", "nearest_atoms_Å": ["Ni 1.34 -1.39 -0.05", "Se -0.01 2.72 1.38", "Se -2.67 2.72 -1.28", "Se -2.66 0.05 1.38", "Se 0.06 0.06 -1.34", "Se 2.86 -2.82 -1.30", "Se 0.13 -2.84 1.48", "Se 2.83 -0.09 1.41"]}, "Bader_charges_and_volumes_in_r²SCAN": "Ni +0.71 e and 14.6 Å³; the perfect host's Se -0.84 e and 30.9 Å³; the perfect host's Zn +0.84 e and 14.6 Å³", "elastic_dipole_eV": {"r²SCAN": [-7.2, -6.2, -6.2, -1.4, 0.1, -0.2], "HSE06": [-5.5, -5.5, -5.7, -0.6, 0.6, -0.6], "PBEsol": [-9.6, -8.1, -8.4, -1.8, -0.6, 0.3]}, "relaxation_volume_Å3": {"r²SCAN": -16.1, "HSE06": -14.4, "PBEsol": -21.4}, "relaxation_volume_with_the_Fermi_level_at_the_conduction_band_Å3": {"r²SCAN": -37.1, "HSE06": -37.5, "PBEsol": -40.9}}, "saddle": {"charge": -2, "net_spin_μB": 2, "structure_in_r²SCAN": {"point_group_within_0.04_Å": "m", "in_words": "One Ni has 4 Se at 2.36 to 2.43 Å, and lies 0.27 Å from a site of Zn, which in the perfect crystal has 4 neighbours at a mean 2.45 Å. One Zn lies between the sites, with 1 Se at 2.33 Å and 2 Se at 2.67 Å. A site of Zn, which in the perfect crystal has 4 neighbours at a mean 2.45 Å, is empty, with 4 Se at 2.27 to 2.57 Å from its middle. A second has the same distances. The largest moments, in μB, are 1.43 on Ni, 0.14 on Se and 0.14 on Se.", "nearest_atoms_Å": ["Zn -0.24 0.28 0.28", "Ni 2.14 -1.05 -1.05", "Se -2.27 -2.35 3.10", "Se -2.27 3.10 -2.35", "Se -2.56 0.38 0.38", "Se 0.45 3.04 0.38", "Se 0.45 0.38 3.04", "Se 3.31 -2.50 -2.50", "Se 0.55 -2.27 0.27", "Se 0.55 0.27 -2.27", "Se 3.33 0.45 0.45"]}, "Bader_charges_and_volumes_in_r²SCAN": "Ni +0.67 e and 14.2 Å³; Zn +0.91 e and 13.9 Å³", "elastic_dipole_eV": {"r²SCAN": [-4.8, -8.3, -8.3, 2.5, 0.7, 0.7], "HSE06": [-3.4, -7.1, -7.1, 2.6, 0.2, 0.2], "PBEsol": [-7.6, -10.6, -10.6, 2.3, 1.6, 1.6]}, "relaxation_volume_Å3": {"r²SCAN": -17.5, "HSE06": -15.2, "PBEsol": -23.7}, "relaxation_volume_with_the_Fermi_level_at_the_conduction_band_Å3": {"r²SCAN": -38.5, "HSE06": -38.3, "PBEsol": -43.2}}, "hop": {"largest_moves_between_its_ends": "Zn by (0.0, 2.7, -2.7) Å", "barrier_eV": {"r²SCAN": 1.18, "HSE06": 1.21, "PBEsol": 1.07}, "migration_dipole_eV": {"r²SCAN": [1.8, -1.8, -1.8, 2.5, 0.7, 0.7], "HSE06": [2.2, -1.6, -1.6, 2.6, 0.2, 0.2], "PBEsol": [1.1, -1.9, -1.9, 2.3, 1.6, 1.6]}, "migration_volume_Å3": {"r²SCAN": -1.4, "HSE06": -0.8, "PBEsol": -2.3}, "slopes_of_the_barrier": {"meV_per_%_of_biaxial_strain": {"(0 0 1), (0 1 0)": {"r²SCAN": -21, "HSE06": -24, "PBEsol": -15}, "(1 0 0)": {"r²SCAN": 57, "HSE06": 56, "PBEsol": 52}}, "meV_per_%_of_strain_under_uniaxial_stress": {"[1 1 0], [1 0 1]": {"r²SCAN": -18, "HSE06": -14, "PBEsol": -24}, "[1 -1 0], [1 0 -1]": {"r²SCAN": -3, "HSE06": -10, "PBEsol": 9}, "[0 1 1]": {"r²SCAN": 3, "HSE06": 2, "PBEsol": 4}, "[0 1 -1]": {"r²SCAN": 54, "HSE06": 54, "PBEsol": 49}}}, "classical_rates_with_an_assumed_prefactor_of_1e13_per_s": {"at_400_°C": {"log10_of_hops_per_s": {"r²SCAN": 4.2, "HSE06": 3.9, "PBEsol": 5.0}, "factor_at_1_GPa_of_pressure": {"r²SCAN": 1.2, "HSE06": 1.1, "PBEsol": 1.3}, "range_of_the_methods_in_decades": 1.0}}}, "agreement_of_the_methods": "Each of the defect's volumes and slopes has 3 methods. Of the 10 that aren't close to zero, they differ on the sign of 1 (the uniaxial slope for the barrier on [1 -1 0]), and their range is a median 34% of the largest size.", "series_in_r²SCAN": {"hydrostatic_pressure": {"volume_change_%": [-1.5, 0.0, 1.5], "pressure_GPa": [1.02, 0.0, -0.95], "lowest_form": {"mean_distance_from_Ni_to_its_4_nearest_Se_Å": [2.404, 2.413, 2.424], "mean_distance_from_an_empty_site_of_Zn_to_its_neighbours_Å": [2.272, 2.32, 2.363]}, "saddle": {"mean_distance_from_Ni_to_its_4_nearest_Se_Å": [2.392, 2.401, 2.41], "mean_distance_from_an_empty_site_of_Zn_to_its_neighbours_less_any_that_has_left_its_site_Å": [2.388, 2.416, 2.445]}, "barrier_eV": [1.174, 1.181, 1.189]}, "biaxial_strain_on_(0 0 1)_unless_another_is_named": {"strain_%": [-2.0, -1.0, 0.0, 1.0, 2.0], "stress_GPa": [-1.73, -0.84, 0.0, 0.78, 1.52], "volume_change_per_unit_strain": 0.83, "lowest_form": {"plane": ["(0 0 1)", "(0 0 1)", null, "(1 0 0)", "(1 0 0)"], "mean_distance_from_Ni_to_its_4_nearest_Se_Å": [2.4, 2.406, 2.413, 2.418, 2.425], "mean_distance_from_an_empty_site_of_Zn_to_its_neighbours_Å": [2.287, 2.302, 2.32, 2.348, 2.372]}, "saddle": {"plane": ["(1 0 0)", "(1 0 0)", null, "(0 0 1)", "(0 0 1)"], "mean_distance_from_Ni_to_its_4_nearest_Se_Å": [2.386, 2.393, 2.401, 2.404, 2.407], "mean_distance_from_an_empty_site_of_Zn_to_its_neighbours_less_any_that_has_left_its_site_Å": [2.387, 2.401, 2.416, 2.434, 2.452]}, "barrier_eV": [1.061, 1.127, 1.181, 1.165, 1.117]}, "uniaxial_stress_along_[1 1 0]_unless_another_is_named": {"strain_%": [-1.0, 0.0, 1.0], "stress_GPa": [-0.83, 0.0, 0.8], "volume_change_per_unit_strain": 0.42, "lowest_form": {"direction": ["[0 1 1]", null, "[0 1 -1]"], "mean_distance_from_Ni_to_its_4_nearest_Se_Å": [2.412, 2.413, 2.414], "mean_distance_from_an_empty_site_of_Zn_to_its_neighbours_Å": [2.301, 2.32, 2.337]}, "saddle": {"direction": ["[0 1 -1]", null, "[1 1 0]"], "mean_distance_from_Ni_to_its_4_nearest_Se_Å": [2.399, 2.401, 2.402], "mean_distance_from_an_empty_site_of_Zn_to_its_neighbours_less_any_that_has_left_its_site_Å": [2.407, 2.416, 2.425]}, "barrier_eV": [1.134, 1.181, 1.18]}}, "run_times": ["r²SCAN relaxation and search for lower states of the perfect supercell, in the DFT code (256 atoms): 510 s on 32 vCPUs (Intel Xeon).", "r²SCAN relaxation and search for lower states, in the DFT code (255 atoms): 3,710 s on 32 vCPUs (AMD EPYC 9755).", "r²SCAN relaxations and searches for lower states under strain of the perfect supercell, in the DFT code, 6 runs (256 atoms): 1,090 to 2,234 s each on 32 vCPUs (AMD EPYC, Intel Xeon).", "r²SCAN relaxations and searches for lower states under strain, in the DFT code (255 atoms): 29,383 s on 32 vCPUs (Intel Xeon Platinum 8488C).", "r²SCAN saddle search and search for lower states, in the DFT code (255 atoms): 9,997 s on 32 vCPUs (Intel Xeon 6975P-C).", "r²SCAN saddle searches and searches for lower states under strain, in the DFT code, in which at least one calculation stopped for want of memory (255 atoms): 13,648 s on 32 vCPUs (Intel Xeon 6975P-C).", "r²SCAN saddle searches and searches for lower states under strain, in the DFT code (255 atoms): 32,695 s on 32 vCPUs (Intel Xeon).", "HSE06 relaxation and search for lower states of the perfect supercell, in the DFT code (256 atoms): 89 s on one H100.", "HSE06 relaxation and search for lower states, in the DFT code (255 atoms): 296 s on one H100.", "HSE06 saddle search and search for lower states, in the DFT code (255 atoms): 229 s on one H100.", "PBEsol relaxation and search for lower states of the perfect supercell, in the DFT code (256 atoms): 365 s on 32 vCPUs (AMD EPYC 9755).", "PBEsol relaxation and search for lower states, in the DFT code (255 atoms): 1,502 s on 32 vCPUs (AMD EPYC 9755).", "PBEsol saddle search and search for lower states, in the DFT code (255 atoms): 1,045 s on 32 vCPUs (AMD EPYC 9755)."]}